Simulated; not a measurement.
{"formula": "Cs2AgRuCl6", "space_group": "Fm-3m", "property": "electric field gradients and quadrupole couplings", "method": {"name": "r²SCAN+rVV10", "program": "dft", "known_error": "In our tests on 74 crystals, none a known magnet or with a U, 83 quadrupole couplings lay typically 10% from the measured ones, but small ones can be far off, and in four salts with nearly degenerate d orbitals Fe's Mössbauer splittings were mostly 1.6 to 3 times too large."}, "notes": ["The gradients are for atoms at rest. Vzz is the tensor's principal value of largest size. A coupling is the size of eQVzz/h, for the isotope's tabulated quadrupole moment Q (Stone, IAEA, INDC(NDS)-0833, 2021).", "The gradients are those of the magnetic state, whose order, uneven filling of the orbitals or slight distortion can give a site a gradient or an asymmetry that the structure's symmetry forbids. Where it makes a site's atoms differ, the largest is given. An NQR line leaves out the hyperfine field of that order, which would split it.", "The remaining notes are on the crystal's structure and ground state.", "Without a U, the gap in r²SCAN+rVV10 of a compound with moments on an open d shell can be several times too narrow.", "r²SCAN+rVV10 can choose the wrong magnetic order, or give one to a crystal that really has none."], "caution": "The crystal's structure or ground state is in some doubt; see the notes after the results.", "values": {"sites": {"Cs": {"Vzz_1e21_V_per_m2": 0.69, "asymmetry": 0.0, "isotope": "133Cs", "quadrupole_coupling_size_MHz": 0.057, "highest_NQR_line_MHz": 0.012}, "Ag": {"Vzz_1e21_V_per_m2": 0.191, "asymmetry": 0.0}, "Ru": {"Vzz_1e21_V_per_m2": 17.6, "asymmetry": 0.0, "isotope": "101Ru", "quadrupole_coupling_size_MHz": 195, "highest_NQR_line_MHz": 58.6}, "Cl": {"Vzz_1e21_V_per_m2": 18.4, "asymmetry": 0.14, "Vzz_axis": "along ⟨100⟩ (towards a neighbouring Ru)", "isotope": "35Cl", "quadrupole_coupling_size_MHz": 36.3, "highest_NQR_line_MHz": 18.2}}}, "structure": {"cell": {"a": 10.142}, "sites": [["Cs", "8c", 0.25, 0.25, 0.25], ["Ag", "4a", 0, 0, 0], ["Ru", "4b", 0.5, 0.5, 0.5], ["Cl", "24e", 0.2644, 0, 0]], "relaxed_in": "r²SCAN+rVV10", "starting_structure": "a calculated one from the Alexandria database"}, "ground_state": {"method": "r²SCAN+rVV10", "program": "dft", "energy_above_hull_meV_per_atom": 3, "magnetic_order": "antiferromagnetic"}, "notes_on_the_results": {"notes": ["Among the atoms of Cl, Vzz lies along 3 different directions.", "By Löwdin's projections, Cl's p orbital along the axis of Vzz holds 1.64 electrons, and the two across it 1.88 each on average. These counts move charge from anions to cations, so they compare only between sites with like neighbours, and to about 0.03 electron. In our tests such counts followed large changes of a gradient, but not always those of about 10%.", "The remaining notes are on the crystal's structure and ground state.", "The ground state leaves out spin–orbit coupling, which is strong on Ru, and can change or remove the moments, and with them the order and any gap."]}, "run_times": {"this_property": ["r²SCAN+rVV10 single point with electric field gradients (20 atoms, 108 k-points, spin-polarised): 13 s on 16 vCPUs (AMD EPYC).", "r²SCAN+rVV10 single point (20 atoms, 108 k-points, spin-polarised): 39 s on 16 vCPUs (Intel Xeon).", "Together these used 14 vCPU-minutes."]}}